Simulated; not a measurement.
{"formula": "Ba3Al2SnSi", "space_group": "Imm2", "property": "surface energy and work function", "of": {"face": "(1 0 1)", "terminations": ["Al, with Al at 0.55 Å and Ba at 1.11 Å beneath it as cut", "Ba, with Sn at 0.80 Å beneath it as cut"]}, "method": {"name": "r²SCAN on a slab", "program": "dft", "known_error": "In our r²SCAN tests, work functions were 0.2 eV too low on average and up to 0.7 (37 faces of 16 crystals), and five elements' mean surface energies within 21% of measurement; compounds' are untested."}, "notes": ["The surface stress is rough: in our test on one face of a metal, it went from 0.8 to 1.9 N/m with the mesh and the thickness.", "The cut breaks 12.9 Ba–Ba (4.24 to 4.46 Å), 11.0 Ba–Al (3.49 to 3.67 Å), 3.7 Ba–Si (3.57 Å), 3.7 Ba–Sn (3.59 Å), 1.8 Al–Si (2.60 Å) and 1.8 Al–Sn (2.72 Å) bonds per nm², for the two new faces together.", "The slab's two sides differ, so its energy and stress are their means, and any pair of numbers is in the order of the terminations.", "The slab is bare and stoichiometric. A learned potential (PET-OMat) chose its cut and starting positions, from which r²SCAN relaxed it, with its middle held. A reconstruction may have been missed, and no other thickness was tried.", "The values leave out spin–orbit coupling."], "values": {"mean_surface_energy_J_per_m2": 0.78, "work_function_eV": [3.37, 2.38], "mean_tensile_surface_stress_averaged_over_directions_N_per_m": 0.9, "outer_atoms_move_out_from_slab_middle_A": [{"Al": -0.64}, {"Ba": -0.31}]}, "structure": {"cell": {"a": 4.46, "b": 5.221, "c": 20.36}, "sites": [["Ba", "2a", 0, 0, 0], ["Ba", "2a", 0, 0, 0.367], ["Ba", "2b", 0, 0.5, 0.6773], ["Al", "2b", 0, 0.5, 0.1134], ["Al", "2b", 0, 0.5, 0.2396], ["Sn", "2a", 0, 0, 0.8161], ["Si", "2a", 0, 0, 0.5476]], "relaxed_in": "r²SCAN", "starting_structure": "a calculated one from the Open Quantum Materials Database", "slab": {"atoms": 28, "thickness_A": 17.4, "surface_cell": {"a": 5.22, "b": 10.74, "gamma": 104.1}}}, "ground_state": {"method": "r²SCAN", "program": "dft", "energy_above_hull_meV_per_atom": 23, "magnetic_order": "none"}, "notes_on_the_results": {"notes": ["Another cut of this face gives 0.76 J/m², as the mean of its two sides."]}, "run_times": {"this_property": ["The learned potential PET-OMat, first guess at the structure, which DFT may not use (7 atoms): 11 s on 4 vCPUs (AMD EPYC).", "The learned potential PET-OMat, screening and relaxations of candidate slabs, 3 runs (at most 112 atoms): from 49 s (1 face) to 2.4 min (13 faces) on 16 vCPUs (AMD EPYC), summing to 4.1 min.", "r²SCAN relaxation in a fixed cell, 5 runs (cell with vacuum): from 28 s (14 atoms, 63 k-points, 5 steps) to 2.4 min (28 atoms, 28 k-points, 6 steps) on 16 vCPUs, summing to 8.1 min.", "r²SCAN single point, 8 runs: from 28 s (7 atoms, 990 k-points) to 3.7 min (28 atoms, 66 k-points, cell with vacuum) on 16 vCPUs, summing to 12 min.", "Together these used 6.4 vCPU-hours.", "These runs were for 5 cuts of its faces together."]}}